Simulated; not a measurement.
{"formula": "Tl2AgGdI6", "space_group": "P-3", "property": "relaxed structure and formation energy", "method": {"name": "r²SCAN+rVV10", "program": "our DFT code"}, "notes": ["A learned potential took the relaxation's first steps, and DFT finished it. No distortion of lower symmetry was looked for, except any that an order of spins or orbitals brings, so the crystal may be unstable against one.", "The values with spin–orbit coupling rest on a further run, with no atom moved and the spins started along c. All the others leave it out. In our tests on six compounds, our DFT code and VASP differed by 0.01 eV per atom on average in the coupling's effect on the formation energy.", "The hull is built from a list of measured and predicted phases of these elements, in the same method. Most of those were relaxed by a learned potential and then loosely by DFT, which in a few left the potential's cell as it was.", "In our tests the cohesive energies of 22 transition metals missed by 0.4 eV per atom on average, and a compound carries its elements' errors in proportion.", "Without spin–orbit coupling, which lowers free atoms of Tl, Pb, Bi and Po, the cohesive energy is too high.", "Our list of phases has no other structure of this formula, so none was compared.", "The gap of a halide in r²SCAN+rVV10 is typically 25 to 35% too narrow, by our tests.", "With spin–orbit coupling a gap in r²SCAN+rVV10 is usually too narrow, so it needn't be nearer the real one than the gap without.", "r²SCAN+rVV10 can choose the wrong magnetic order, or give one to a crystal that really has none."], "caution": "Some of these results are doubtful; see the notes after them.", "structure": {"cell": {"a": 8.153, "c": 6.976}, "sites": [["Tl", "2d", "1/3", "2/3", 0.3862], ["Ag", "1a", 0, 0, 0], ["Gd", "1b", 0, 0, 0.5], ["I", "6g", 0.0806, 0.3383, 0.753]], "relaxed_in": "r²SCAN+rVV10", "before_relaxation": {"source": "a calculated one, made by putting other elements into a structure from the Materials Project or the Crystallography Open Database and relaxing it with the learned potential PET-OMat", "space_group": "C2", "cell": {"a": 8.495, "b": 15.352, "c": 7.429, "beta": 102.37}, "sites": [["Tl", "2a", 0, 0, 0], ["Tl", "2a", 0, 0.355, 0], ["Ag", "2b", 0, 0.7437, 0.5], ["Gd", "2a", 0, 0.6689, 0], ["I", "4c", 0.183, 0.8182, 0.2506], ["I", "4c", 0.1921, 0.5292, 0.2434], ["I", "4c", 0.2389, 0.1736, 0.2319]]}}, "values": {"formation_energy_eV_per_atom": -0.963, "energy_above_hull_meV_per_atom": 28, "cohesive_energy_eV_per_atom": 3.05, "band_gap_eV": 2.14, "gap_is_direct": false, "least_direct_gap_eV": 2.2, "density_g_per_cm3": 5.93, "volume_Å3_per_atom": 40.16, "magnetic_order": "ferromagnetic", "kind_of_order_is_decided_in_this_method": false, "net_moment_μB_per_formula_unit": 7.0, "formation_energy_with_spin_orbit_eV_per_atom": -0.919, "band_gap_with_spin_orbit_eV": 1.95, "dimensions_of_bonding": 3, "is_polar": false, "nearest_neighbours_Å": {"Ag–I": 3.03, "Gd–I": 3.06, "Tl–I": 3.49}, "neighbours": {"Tl": "6 I (3 at 3.49 and 3 at 3.53 Å)", "Ag": "6 I at 3.03 Å and 2 Gd at 3.49 Å [AgI₆ octahedron]", "Gd": "6 I at 3.06 Å and 2 Ag at 3.49 Å [GdI₆ octahedron]", "I": "1 Ag at 3.03 Å, 1 Gd at 3.06 Å and 2 Tl at 3.49 and 3.53 Å"}, "lowest_mixture_of_other_formulas": [{"formula": "Tl2AgI3", "space_group": "R-3", "share_of_atoms": 0.6, "formation_energy_eV_per_atom": -0.59, "structure_is_from": "the Materials Project"}, {"formula": "GdI3", "space_group": "R-3", "share_of_atoms": 0.4, "formation_energy_eV_per_atom": -1.594, "structure_is_by_analogy": true}], "energy_above_that_mixture_meV_per_atom": 28}, "notes_on_the_results": {"notes": ["The crystal's relaxation began in space group C2 with 10 atoms in the primitive cell, and didn't keep that symmetry, though it ended within 0.03 Å of some that it had lacked.", "Through its 6 I, Tl shares edges with 3 Tl and 3 Gd, and corners with 6 Ag. Through its 6 I, Ag shares faces with 2 Gd, and corners with 12 Tl. Through its 6 I, Gd shares faces with 2 Ag, and edges with 6 Tl.", "The formation energy is relative to hcp Tl, fcc Ag, ferromagnetic hcp Gd and solid I₂.", "The magnetic order is undecided, since the lowest states are too close to rank with confidence. The spins lie 7.2 Å or more apart and hardly couple, so they would be paramagnetic at all but the lowest temperatures.", "The band gap runs from the top of the valence bands at a point near k = (0.14, 0.18, 0.42) in the majority spin to the bottom of the conduction bands at a point near k = (0.33, 0.33, 0.4) in the other. At their nearest, the two edges' k-points lie 0.27 Å⁻¹ apart. The least direct gap within one spin lies at a point near k = (0.14, 0.19, 0.39). Here k is in the reciprocal axes of the conventional cell."], "on_the_method": {"known_error": "On compounds with a large volume per atom in our tests, it missed measured formation enthalpies by 0.06 eV per atom and volumes by 1.7% on average. Its competing phases and elements may have used any of our builds. Put on one zero, their energies agreed within 0.13 meV per atom in nine of ten, but about one magnetic run in fifty ended in another state."}}, "run_times": {"relaxation_and_ground_state": ["Our DFT code, r²SCAN+rVV10 single point, 18 runs (spin-polarised): from 11 s (10 atoms, 24 k-points, light settings) to 2.2 min (10 atoms, 120 k-points) on 4 vCPUs, summing to 12 min.", "Our DFT code, r²SCAN+rVV10 single point (20 atoms, 24 k-points, spin-polarised, light settings): 4 s on one H100 GPU.", "Our DFT code, r²SCAN+rVV10 relaxation, 3 runs (10 atoms, spin-polarised): from 23 s (36 k-points, 2 steps) to 2.3 min (3×3×3 k-mesh, 16 steps) on 4 vCPUs, summing to 4.1 min.", "Our DFT code, r²SCAN+rVV10 relaxation, 2 runs (20 atoms, spin-polarised): 4 s (48 k-points, 2 steps) and 9 s (18 k-points, 9 steps) on one H100 GPU.", "Our DFT code, r²SCAN+rVV10 relaxation, 3 runs (spin-polarised, 2 steps): from 24 s (10 atoms, 96 k-points) to 52 s (20 atoms, 48 k-points) on 16 vCPUs (AMD EPYC), summing to 1.7 min.", "Our DFT code, r²SCAN+rVV10 single point with band energies (10 atoms, 120 k-points, bands at 144 k-points, spin-polarised): 4 s on one H100 GPU.", "Our DFT code, r²SCAN+rVV10 single point with band energies, 2 runs (10 atoms, 120 k-points, spin-polarised): 50 s (bands at 168 k-points) and 51 s (bands at 107 k-points) on 16 vCPUs.", "Our DFT code, r²SCAN+rVV10 single point with band energies (10 atoms, 3×3×3 k-mesh, bands at 16 k-points, spin-polarised): 73 s on 4 vCPUs (Intel Xeon Platinum 8259CL).", "Our DFT code, r²SCAN+rVV10+SOC single point with band energies (10 atoms, 3×3×3 k-mesh, bands at 16 k-points): 3.8 min on 4 vCPUs (Intel Xeon Platinum 8175M).", "Our DFT code, r²SCAN+rVV10+SOC single point with band energies (10 atoms, 3×3×3 k-mesh, with a search for the band edges over many further k-points): 22 s on 16 vCPUs (AMD EPYC 9R45).", "Together these used 2.4 vCPU-hours and 21 s of an H100."]}}